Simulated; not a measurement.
{"title": "On fluorinated bixbyite In₂O₃(111), with 3.4 F per nm², BCl₃ hands one Cl to one In atom, and leaves with one of the surface's halogen atoms", "sort": "barrier of a ligand exchange", "process": "A model of a step in thermal atomic layer etching. Materials and reagents are varied systematically, so this pair needn't be a known or workable etch.", "equation": "F* + BCl₃ → Cl* + BFCl₂", "notation": "A star marks what is bound to the surface. Each gas is the one written molecule, though some would condense or form dimers, as those of Al and Ga do strongly.", "surface": "fluorinated bixbyite In₂O₃(111), with 3.4 F per nm². The reacting atom is one of the top In atoms, chosen for its bonds to F. It starts with 3 O and 3 F as neighbours, of which no F is terminal. Only paths that hand the ligand to that atom were searched.", "series": [{"series": "On fluorides and fluorinated surfaces, BCl₃ hands one Cl to a metal atom, and leaves with one of the surface's halogen atoms", "what_changes": "the surface", "here": "fluorinated bixbyite In₂O₃(111), with 3.4 F per nm²"}, {"series": "On fluorinated bixbyite In₂O₃(111), with 3.4 F per nm², a reagent hands one Cl to one In atom, and leaves with one of the surface's halogen atoms", "what_changes": "the reagent", "here": "BCl₃"}, {"series": "On fluorinated bixbyite In₂O₃(111), with 3.4 F per nm², MCl₃ hands one Cl to one In atom, and leaves with one of the surface's halogen atoms", "what_changes": "the central atom M", "here": "B"}, {"series": "On fluorinated bixbyite In₂O₃(111), with 3.4 F per nm², a compound of B hands one Cl to one In atom, and leaves with one of the surface's halogen atoms", "what_changes": "the ligands that stay", "here": "BCl₃"}, {"series": "On fluorinated bixbyite In₂O₃(111), with 3.4 F per nm², BCl₃ hands one Cl after another to one In atom", "what_changes": "the number that the atom has already", "here": 0}, {"series": "On fluorinated bixbyite In₂O₃(111), with 3.4 F per nm², BL₃ hands one L to one In atom, and leaves with one of the surface's halogen atoms", "what_changes": "the ligand L", "here": "Cl"}], "method": {"slab": "The slab was cut from the bulk crystal, with 3 trilayers, of which the lowest is held. Some of the top layer's O were each exchanged for two F, at places that were sought with the learned potential PET-MAD and ranked in r²SCAN+rVV10. Its back has the same ending, which is held too. For this record DFT relaxed all but the 43 held atoms of the slab's 126 (In₄₈O₆₆F₁₂), in a periodic cell of 14.32 by 14.32 Å at 120° (1.78 nm²) that is 25 Å high.", "dft": "Plane-wave PAW DFT, with a cutoff of 570 eV (around which the plane waves fade out), a 2×2 mesh of k-points shifted from Γ by 0.5 and 0.5 of a step, Gaussian smearing of 0.02 eV and a dipole correction. Each gas is one molecule in a box, at the same cutoff. Structures were converged on r²SCAN+rVV10's own forces, to 0.03 eV/Å unless a doubt says otherwise, by our optimiser, in which a learned potential only chooses the next point. Each energy is then a single point with a search for lower electronic states, magnetic ones included. The values in HSE06-D3(BJ), rev-vdW-DF2, RPBE and ωB97M-V are such single points on r²SCAN+rVV10's structures, and not those methods' own minima or saddles. RPBE has no dispersion term, so can put a state that dispersion binds, as it does a large adsorbed molecule, far too high.", "search": "Paths were searched with the potential PET-MAD (PET-MAD-S 1.6, learned from r²SCAN without spin), with D3(BJ) added. From 36 choices of reacting atoms it relaxed 194 poses with the bonds half made, tried to climb from 19 of them to saddles, and drove the bonds from 20 other starts, and found 24 paths, repeats included. The choices were of these sorts: B goes to a bridging F of the same In atom; B goes to a bridging F that isn't bonded to that In atom. 4 of the lowest paths were then tried in DFT. The record gives one that runs downhill from the gas if there is one, and otherwise the lowest, preferring those without side reactions. Each saddle has a negative curvature in DFT, and was followed down on both sides. A lower path, or another reaction altogether, may exist. Any barrier between the gas and the path's start wasn't searched for in DFT. Where a path's products lie above its saddle, it was ranked mostly by their energy in the potential. The chosen path began with the reagent's centre already on the anion, so DFT also sought the way there, by drawing that bond apart. The given path starts with the steps that it found. The potential also searched for deeper bound states, from about 30 starts in which the ligand had already passed. DFT relaxed the adsorbed complex from a given start, which came from a separate calculation of this gas's adsorption anywhere on this face.", "zero_point_terms": "They are harmonic, from the vibrations of 13 atoms at and around the reacting bonds, with all the others held.", "warnings": "The optimiser's points go through the program's interface for dynamics, which can warn of a trajectory's energy whenever the search jumps to an unrelated structure. A real change of electronic state at a given structure shows against its single point, and is then listed as a doubt."}, "known_errors": ["This sort missed our check against the temperatures at which chlorosilanes begin to exchange Cl for F on fluoride powders, which tests only an order. Over 14 cases, the path's highest point over the free reagent in r²SCAN+rVV10 put 16 of 22 like pairs (73%) in the measured order, where the mark was 75% and chance gives 50%. No other reagent or sort of surface was tested. Si(CH₃)₄, which doesn't react, lay above SiCl₄ on 5 of the 5 fluorides that have both values, where the mark was 5 of 6. No single step's measured barrier was found.", "A search with twice the effort and another seed led DFT to a highest saddle or a product over 0.1 eV lower in 8 of 28 repeated cases (by up to 1.19 eV), and to another sort of outcome in 3. On bare oxides alone, it found a lower one in 4 of 7. A finer k-mesh changed 14 cases' energies by 0.003 eV on average (0.4% of their mean size), and by at most 0.01.", "Molecules and crystals passed our check of the changes between like cases, against measured or tabulated enthalpies, which include the vibrations that these energies lack. r²SCAN+rVV10's mean errors, with their shares of the enthalpies' mean size, were 0.17 eV (5%) for 19 sublimations of halides, 0.10 eV (9%) for 13 gaseous dimers and adducts, 0.31 eV (33%) for 9 gas reactions that each exchange two to four F for Cl (half of it from InF₃ alone) and 0.33 eV (35%) for 4 reactions that form gaseous acetylacetonates. In the first two groups its values mostly lie above the enthalpies. On r²SCAN+rVV10's structures the four shares were 4, 8, 50 and 52% in HSE06-D3(BJ); 11, 10, 39 and 46% in rev-vdW-DF2; 43, 42, 41 and 53% in RPBE; 4, 5, 35 and 24% in ωB97M-V.", "Energies are electronic ones, extrapolated to no smearing, with no zero-point, thermal or entropy terms and no spin–orbit coupling. They hold for this slab and coverage, and the slab's size wasn't varied for this case."], "doubts": ["Some of these results are doubtful; see the notes after them."], "reacting_bonds": {"site_and_mechanism": "B goes to a bridging F of the same In atom", "bonds_to_form": ["Cl128–In102", "B127–F122"], "bonds_to_break": ["B127–Cl128"], "bonds_free_to_break_or_stay": ["F122–In102"]}, "outcome": "Three saddles were found on the path. Off this path, a larger rise is the leaving molecule's desorption (with any later settling of the surface), after the exchange, from the most strongly bound state that a separate search found.", "values": [{"quantity": "barrier", "definition": "The energy of saddle 2 less that of the adsorbed complex. It's the path's largest rise from a minimum to a later saddle. The path itself starts 1.79 eV above the latter, and no barrier between those two was calculated. Each method takes its own largest such value, among the sound states that it calculated, so in HSE06-D3(BJ) it's from the adsorbed complex to saddle 1.", "eV": {"r²SCAN+rVV10": 1.89, "HSE06-D3(BJ)": 1.9, "rev-vdW-DF2": 1.68, "RPBE": 1.5, "ωB97M-V": 1.88}, "agreement": "The slab's 4 methods with dispersion span 0.22 eV, or 12% of r²SCAN+rVV10's value.", "zero_point_term_to_add_eV": {"r²SCAN+rVV10": -0.01}}, {"quantity": "saddle's energy from the gas", "definition": "The energy of saddle 2 less that of the reactants apart. It's negative where the saddle lies below the gas's level. Each method takes its own largest such value, among the sound states that it calculated, so in HSE06-D3(BJ) it's from the reactants apart to saddle 1.", "eV": {"r²SCAN+rVV10": -0.37, "HSE06-D3(BJ)": -0.43, "rev-vdW-DF2": -0.11, "RPBE": 0.91, "ωB97M-V": -0.41}, "agreement": "The slab's 4 methods with dispersion agree on the sign, and span 0.32 eV, or 86% of r²SCAN+rVV10's value. RPBE, without dispersion, has the opposite sign to r²SCAN+rVV10.", "zero_point_term_to_add_eV": {"r²SCAN+rVV10": 0.03}}, {"quantity": "reverse barrier", "definition": "The energy of saddle 2 less that of the path's end. It's the largest such rise on the way back from the path's end. Each method takes its own largest such value, among the sound states that it calculated, so in HSE06-D3(BJ) it's from the path's end to saddle 1.", "eV": {"r²SCAN+rVV10": 0.85, "HSE06-D3(BJ)": 0.94, "rev-vdW-DF2": 0.97, "RPBE": 1.47, "ωB97M-V": 0.86}, "agreement": "The slab's 4 methods with dispersion span 0.12 eV, or 14% of r²SCAN+rVV10's value.", "zero_point_term_to_add_eV": {"r²SCAN+rVV10": 0.0}}, {"quantity": "largest rise", "definition": "Each method's own largest rise from one state to a later one, between the reactants and the products, among the path's states that it calculated. In r²SCAN+rVV10 it's from the adsorbed complex to saddle 2.", "eV": {"r²SCAN+rVV10": 1.89, "HSE06-D3(BJ)": 1.9, "rev-vdW-DF2": 1.68, "RPBE": 1.5, "ωB97M-V": 1.88}, "agreement": "The slab's 4 methods with dispersion span 0.22 eV, or 12% of r²SCAN+rVV10's value.", "zero_point_term_to_add_eV": {"r²SCAN+rVV10": -0.01}}, {"quantity": "adsorption energy", "definition": "The energy of the adsorbed complex less that of the reactants apart. It's negative where the gas binds. That state is a chemically bound adduct, with B127–O117 formed.", "eV": {"r²SCAN+rVV10": -2.25, "HSE06-D3(BJ)": -2.33, "rev-vdW-DF2": -1.79, "RPBE": -0.59, "ωB97M-V": -2.29}, "agreement": "The slab's 4 methods with dispersion agree on the sign, and span 0.54 eV, or 24% of r²SCAN+rVV10's value. RPBE, without dispersion, has the same sign as r²SCAN+rVV10.", "zero_point_term_to_add_eV": {"r²SCAN+rVV10": 0.04}}, {"quantity": "reaction energy", "definition": "The energy of the products apart less that of the reactants apart. It's negative where the step releases energy. The surface after was relaxed from this path's end, and may not be in its lowest form.", "eV": {"r²SCAN+rVV10": -0.99, "HSE06-D3(BJ)": -1.11, "rev-vdW-DF2": -0.92, "RPBE": -0.72, "ωB97M-V": -1.04}, "agreement": "The slab's 4 methods with dispersion agree on the sign, and span 0.19 eV, or 19% of r²SCAN+rVV10's value. RPBE, without dispersion, has the same sign as r²SCAN+rVV10.", "zero_point_term_to_add_eV": {"r²SCAN+rVV10": 0.03}}, {"quantity": "reaction energy before anything leaves", "definition": "The energy of the path's end less that of the reactants apart.", "eV": {"r²SCAN+rVV10": -1.21, "HSE06-D3(BJ)": -1.37, "rev-vdW-DF2": -1.07, "RPBE": -0.56, "ωB97M-V": -1.27}, "agreement": "The slab's 4 methods with dispersion agree on the sign, and span 0.30 eV, or 25% of r²SCAN+rVV10's value. RPBE, without dispersion, has the same sign as r²SCAN+rVV10.", "zero_point_term_to_add_eV": {"r²SCAN+rVV10": 0.04}}, {"quantity": "desorption energy of what leaves", "definition": "The energy of the products apart less that of the path's end. It includes the surface's relaxation afterwards, and no barrier to it was searched for.", "eV": {"r²SCAN+rVV10": 0.22, "HSE06-D3(BJ)": 0.25, "rev-vdW-DF2": 0.15, "RPBE": -0.16, "ωB97M-V": 0.23}, "agreement": "The slab's 4 methods with dispersion agree on the sign, and span 0.10 eV, or 45% of r²SCAN+rVV10's value. RPBE, without dispersion, has the opposite sign to r²SCAN+rVV10.", "zero_point_term_to_add_eV": {"r²SCAN+rVV10": -0.01}}, {"quantity": "energy of the deepest bound state that a separate search found", "definition": "From the reactants apart. The potential proposed it, and DFT relaxed it. The way into it wasn't calculated. In it the exchange is done, and the molecule that is to leave is still adsorbed. It has the bonds In97–Cl130 2.53, In101–Cl128 2.83, In102–Cl128 2.56, In105–Cl129 2.78, In111–Cl128 2.62, O113–B127 1.43, F122–B127 1.34, B127–Cl129 1.85 and B127–Cl130 2.06 Å.", "eV": {"r²SCAN+rVV10": -3.03, "HSE06-D3(BJ)": -3.17, "rev-vdW-DF2": -2.54, "RPBE": -1.23, "ωB97M-V": -3.11}, "agreement": "The slab's 4 methods with dispersion agree on the sign, and span 0.63 eV, or 21% of r²SCAN+rVV10's value. RPBE, without dispersion, has the same sign as r²SCAN+rVV10."}, {"quantity": "rise from that state", "definition": "The energy of the leaving gas and the surface after the step, less that state's. It is the leaving molecule's desorption (with any later settling of the surface), after the exchange, from the most strongly bound state that a separate search found. It matters only if the molecule reaches that state. The other values count from the path's own states.", "eV": {"r²SCAN+rVV10": 2.03, "HSE06-D3(BJ)": 2.05, "rev-vdW-DF2": 1.62, "RPBE": 0.51, "ωB97M-V": 2.07}, "agreement": "The slab's 4 methods with dispersion span 0.45 eV, or 22% of r²SCAN+rVV10's value."}], "rate_constants": {"about": "log₁₀ of rates in s⁻¹ over one saddle at one site, by harmonic transition-state theory. Each takes its method's energies, and r²SCAN+rVV10's quantum vibrations of the atoms that the zero-point terms cover, with those under 50 cm⁻¹ raised to that. The spread is that of the methods with dispersion. It isn't the whole error, since tunnelling, other paths, anharmonic motion and the other atoms' entropy are left out. None is given where a barrier is too low for the theory, or from a molecule that the method binds by under 3kT. They haven't been checked against measurements, and aren't rates of growth or etching.", "tables": [{"of": "From the adsorbed complex over saddle 2. The molecule can desorb instead, so this doesn't rank gases by how readily they react. In HSE06-D3(BJ) another of the path's rises is larger, so there the step can be slower than this.", "rates": [{"celsius": 150, "log10_per_second": {"r²SCAN+rVV10": -9.0, "HSE06-D3(BJ)": -8.7, "rev-vdW-DF2": -6.6, "RPBE": -4.4, "ωB97M-V": -8.9}, "spread_in_decades": 2.4}, {"celsius": 250, "log10_per_second": {"r²SCAN+rVV10": -4.7, "HSE06-D3(BJ)": -4.4, "rev-vdW-DF2": -2.7, "RPBE": -1.0, "ωB97M-V": -4.6}, "spread_in_decades": 2.0}, {"celsius": 350, "log10_per_second": {"r²SCAN+rVV10": -1.8, "HSE06-D3(BJ)": -1.6, "rev-vdW-DF2": -0.1, "RPBE": 1.3, "ωB97M-V": -1.7}, "spread_in_decades": 1.7}]}, {"of": "Backwards from the path's end over saddle 2. The molecule can desorb instead, so this doesn't rank gases by how readily they react. In HSE06-D3(BJ) another of the path's rises is larger, so there the step can be slower than this.", "rates": [{"celsius": 150, "log10_per_second": {"r²SCAN+rVV10": 1.1, "HSE06-D3(BJ)": 0.5, "rev-vdW-DF2": -0.4, "RPBE": null, "ωB97M-V": 0.9}, "spread_in_decades": 1.5}, {"celsius": 250, "log10_per_second": {"r²SCAN+rVV10": 2.9, "HSE06-D3(BJ)": 2.5, "rev-vdW-DF2": 1.8, "RPBE": null, "ωB97M-V": 2.8}, "spread_in_decades": 1.1}, {"celsius": 350, "log10_per_second": {"r²SCAN+rVV10": 4.2, "HSE06-D3(BJ)": 3.8, "rev-vdW-DF2": null, "RPBE": null, "ωB97M-V": 4.1}}]}]}, "states": {"about": "All of these are r²SCAN+rVV10's, unless a key names another method. An atom's number is its place in the cell, and a bonded neighbour is any atom within about 1.3 times the sum of the covalent radii, which at a saddle can be a mere contact. Energies count from the surface before the step, with any arriving gas far away. An imaginary wavenumber is from DFT's curvature along a direction that the optimiser's model gave, so its size is a lower limit. Stiff vibrations are the harmonic ones above 1300 cm⁻¹, of the atoms around the reacting bonds alone. A slab's gap and edges are those of the whole thin slab at its k-points, surface states and underside included, so they aren't the material's own. Those points omit Γ, so they can overstate even the slab's gap, and serve only to compare states. Where a molecule has no bound empty level, its LUMO is a state of its box. The dipole is the whole cell's, and is positive where its positive end is on top.", "in_order": [{"state": "the surface before the step", "is": "a minimum", "lengths_Å": {"F122–In102": 2.22}, "bonded_neighbours_Å": {"In102": "O85 2.11, O86 2.11, O84 2.11, F122 2.22, F123 2.22, F121 2.22", "F122": "In102 2.22, In111 2.29, In101 2.44"}, "bader_charges_e": {"In102": 2.03, "F122": -0.78}, "gap_eV": {"r²SCAN+rVV10": 1.99, "HSE06-D3(BJ)": 2.96}, "band_edges_from_the_vacuum_eV": {"r²SCAN+rVV10": {"highest_filled": -7.25, "lowest_empty": -5.26}, "HSE06-D3(BJ)": {"highest_filled": -7.94, "lowest_empty": -4.98}}, "dipole_e_Å": 0.04}, {"state": "the arriving gas", "is": "a molecule of BCl₃", "lengths_Å": {"B127–Cl128": 1.74}, "bonded_neighbours_Å": {"B127": "Cl128 1.74, Cl129 1.74, Cl130 1.74", "Cl128": "B127 1.74"}, "bader_charges_e": {"B127": 2.12, "Cl128": -0.71}, "homo_lumo_gap_eV": {"r²SCAN+rVV10": 5.6, "HSE06-D3(BJ)": 6.52}}, {"state": "the adsorbed complex", "is": "a minimum off the path, the lowest that was found with the gas whole, which may lie at another site", "energy_eV": -2.25, "lengths_Å": {"B127–Cl128": 1.85, "B127–O117": 1.42, "Cl130–In104": 2.61}, "bonded_neighbours_Å": {"In104": "O114 2.10, O89 2.10, O94 2.16, O80 2.21, O117 2.57, Cl130 2.61", "O117": "B127 1.42, In107 2.23, In108 2.27, In104 2.57", "B127": "O117 1.42, Cl128 1.85, Cl129 1.89, Cl130 1.94", "Cl128": "B127 1.85, In107 2.87", "Cl130": "B127 1.94, In104 2.61"}, "bader_charges_e": {"In104": 1.94, "O117": -1.5, "B127": 2.16, "Cl128": -0.69, "Cl130": -0.63, "sum over the atoms from the gas": 0.16}, "gap_eV": {"r²SCAN+rVV10": 2.02, "HSE06-D3(BJ)": 3.0}, "dipole_e_Å": -0.19, "other_bonds_since_the_reactants": "In97–F126, In104–Cl130, In107–Cl128, In108–Cl129 and O117–B127 formed, and In104–F126 parted"}, {"state": "the path's start", "is": "a minimum", "energy_eV": -0.46, "lengths_Å": {"Cl128–In102": 4.22, "B127–F122": 2.54, "B127–Cl128": 1.74, "F122–In102": 2.21}}, {"state": "saddle 1", "is": "a saddle", "energy_eV": -0.4, "lengths_Å": {"Cl128–In102": 3.99, "B127–F122": 2.02, "B127–Cl128": 1.75, "F122–In102": 2.23}, "angles_deg": {"B127–Cl128–In102": 74, "F122–In102–Cl128": 45, "Cl128–B127–F122": 100, "In102–F122–B127": 133}, "imaginary_wavenumber_per_cm": 174, "bonded_neighbours_Å": {"In102": "O84 2.09, O86 2.11, O85 2.11, F121 2.22, F123 2.22, F122 2.23", "F122": "In102 2.23, In101 2.39, In111 2.55", "B127": "Cl128 1.75, Cl130 1.76, Cl129 1.79", "Cl128": "B127 1.75"}, "bader_charges_e": {"In102": 2.02, "F122": -0.79, "B127": 2.13, "Cl128": -0.71}, "gap_eV": {"r²SCAN+rVV10": 2.01, "HSE06-D3(BJ)": 2.97}, "dipole_e_Å": 0.0, "other_bonds_since_the_reactants": "In111–Cl129 formed"}, {"state": "intermediate 1", "is": "a minimum", "energy_eV": -0.64, "lengths_Å": {"Cl128–In102": 4.24, "B127–F122": 1.49, "B127–Cl128": 1.78, "F122–In102": 2.31}, "other_bonds_since_the_reactants": "In111–Cl129 formed, and In111–F122 parted"}, {"state": "saddle 2", "is": "a saddle", "energy_eV": -0.37, "lengths_Å": {"Cl128–In102": 2.91, "B127–F122": 1.47, "B127–Cl128": 1.85, "F122–In102": 2.82}, "angles_deg": {"B127–Cl128–In102": 93, "F122–In102–Cl128": 54, "Cl128–B127–F122": 103, "In102–F122–B127": 106}, "imaginary_wavenumber_per_cm": 57, "bonded_neighbours_Å": {"In102": "O84 2.09, O86 2.11, O85 2.11, F121 2.25, F123 2.25, Cl128 2.91", "F122": "B127 1.47, In101 2.29", "B127": "F122 1.47, Cl130 1.78, Cl128 1.85, Cl129 1.87", "Cl128": "B127 1.85, In102 2.91"}, "bader_charges_e": {"In102": 1.96, "F122": -0.88, "B127": 2.19, "Cl128": -0.67}, "gap_eV": {"r²SCAN+rVV10": 1.98, "HSE06-D3(BJ)": 2.95}, "dipole_e_Å": -0.17, "other_bonds_since_the_reactants": "In111–Cl129 formed"}, {"state": "intermediate 2", "is": "a minimum", "energy_eV": -0.5, "lengths_Å": {"Cl128–In102": 2.69, "B127–F122": 1.39, "B127–Cl128": 1.9, "F122–In102": 4.01}, "other_bonds_since_the_reactants": "In111–Cl129 formed, and In111–F122 parted"}, {"state": "saddle 3", "is": "a saddle", "energy_eV": -0.48, "lengths_Å": {"Cl128–In102": 2.67, "B127–F122": 1.37, "B127–Cl128": 1.97, "F122–In102": 4.43}, "angles_deg": {"B127–Cl128–In102": 125, "F122–In102–Cl128": 34, "Cl128–B127–F122": 105, "In102–F122–B127": 69}, "imaginary_wavenumber_per_cm": 46, "bonded_neighbours_Å": {"In102": "O84 2.09, O86 2.10, O85 2.11, F121 2.21, F123 2.29, Cl128 2.67", "F122": "B127 1.37", "B127": "F122 1.37, Cl130 1.78, Cl129 1.88, Cl128 1.97", "Cl128": "B127 1.97, In102 2.67"}, "bader_charges_e": {"In102": 1.95, "F122": -0.87, "B127": 2.2, "Cl128": -0.65}, "gap_eV": {"r²SCAN+rVV10": 2.0, "HSE06-D3(BJ)": 2.96}, "dipole_e_Å": -0.22, "other_bonds_since_the_reactants": "In111–Cl129 formed, and In111–F122 parted"}, {"state": "the path's end", "is": "a minimum", "energy_eV": -1.21, "lengths_Å": {"Cl128–In102": 2.63, "B127–F122": 1.31, "B127–Cl128": 3.35, "F122–In102": 6.11}, "stiff_vibrations_per_cm": [1323], "bonded_neighbours_Å": {"In102": "O84 2.09, O86 2.11, O85 2.11, F121 2.23, F123 2.23, Cl128 2.63", "F122": "B127 1.31", "B127": "F122 1.31, Cl130 1.74, Cl129 1.74", "Cl128": "In102 2.63, In111 2.65, In101 2.82"}, "bader_charges_e": {"In102": 1.97, "F122": -0.84, "B127": 2.27, "Cl128": -0.62}, "gap_eV": {"r²SCAN+rVV10": 2.02, "HSE06-D3(BJ)": 2.98}, "dipole_e_Å": 0.03, "other_bonds_since_the_reactants": "In101–Cl128 and In111–Cl128 formed, and In101–F122 and In111–F122 parted"}, {"state": "the surface after the step", "is": "a minimum", "lengths_Å": {"Cl128–In102": 2.62}, "bonded_neighbours_Å": {"In102": "O84 2.09, O86 2.11, O85 2.11, F121 2.23, F123 2.23, Cl128 2.62", "Cl128": "In102 2.62, In111 2.64, In101 2.84"}, "bader_charges_e": {"In102": 1.97, "Cl128": -0.62}, "gap_eV": {"r²SCAN+rVV10": 2.02, "HSE06-D3(BJ)": 2.98}, "band_edges_from_the_vacuum_eV": {"r²SCAN+rVV10": {"highest_filled": -7.27, "lowest_empty": -5.25}, "HSE06-D3(BJ)": {"highest_filled": -7.96, "lowest_empty": -4.98}}, "dipole_e_Å": 0.03, "other_bonds_since_the_reactants": "In101–Cl128 and In111–Cl128 formed"}, {"state": "the leaving gas", "is": "a molecule of BCl₂F", "lengths_Å": {"B127–F122": 1.31}, "stiff_vibrations_per_cm": [1322], "bonded_neighbours_Å": {"F122": "B127 1.31", "B127": "F122 1.31, Cl129 1.74, Cl130 1.74"}, "bader_charges_e": {"F122": -0.84, "B127": 2.27}, "homo_lumo_gap_eV": {"r²SCAN+rVV10": 6.59, "HSE06-D3(BJ)": 7.53}}]}, "structures": {"about": "Positions in Å of the reacting groups and the atoms that hold them, with the vacuum along +z. The minima and saddles are r²SCAN+rVV10's. The slab is periodic in its plane, so two bonded atoms may be printed a cell apart.", "the path's start": "O84 16.00 0.97 12.29; O85 14.34 -1.93 12.29; O86 12.65 0.96 12.31; In101 12.52 -3.01 13.10; In102 14.34 0.00 13.14; In111 10.83 0.19 13.46; F121 14.39 1.87 14.32; F122 12.71 -0.93 14.30; F123 15.94 -0.98 14.31; B127 12.34 -1.09 16.81; Cl128 14.04 -1.15 17.19; Cl129 11.51 0.44 16.75; Cl130 11.45 -2.58 16.58", "saddle 1": "O84 16.00 0.99 12.27; O85 14.34 -1.93 12.28; O86 12.64 0.93 12.35; In101 12.53 -3.02 13.11; In102 14.36 0.00 13.13; In111 10.79 0.21 13.49; F121 14.40 1.87 14.32; F122 12.84 -1.03 14.38; F123 15.99 -0.97 14.28; B127 12.49 -1.08 16.36; Cl128 14.14 -1.07 16.96; Cl129 11.59 0.46 16.36; Cl130 11.57 -2.58 16.37", "saddle 2": "O84 15.99 0.99 12.30; O85 14.30 -1.88 12.39; O86 12.66 0.88 12.48; In101 12.52 -3.11 13.06; In102 14.42 0.04 13.28; In111 10.74 0.22 13.52; F121 14.41 2.03 14.32; F122 12.48 -1.47 14.67; F123 16.18 -1.00 14.24; B127 12.59 -1.07 16.08; Cl128 14.28 -0.32 16.16; Cl129 11.31 0.29 16.20; Cl130 12.31 -2.45 17.17", "saddle 3": "O84 15.99 1.00 12.28; O85 14.31 -1.90 12.36; O86 12.65 0.90 12.45; In101 12.53 -3.08 13.11; In102 14.40 0.03 13.21; In111 10.72 0.25 13.53; F121 14.44 1.93 14.36; F122 11.30 -2.17 15.47; F123 16.19 -0.95 14.24; B127 12.00 -1.33 16.29; Cl128 13.80 -1.25 15.48; Cl129 11.38 0.43 16.08; Cl130 12.15 -1.83 17.99", "the path's end": "O84 15.99 0.98 12.29; O85 14.31 -1.91 12.32; O86 12.65 0.94 12.33; In101 12.52 -3.05 13.10; In102 14.36 0.02 13.17; In111 10.80 0.20 13.47; F121 14.41 1.92 14.33; F122 10.12 -1.35 17.35; F123 15.99 -0.98 14.31; B127 10.91 -0.38 17.74; Cl128 12.67 -0.93 14.95; Cl129 10.66 1.23 17.13; Cl130 12.19 -0.74 18.87", "the deeper bound state": "O84 15.98 0.96 12.28; O85 14.33 -1.90 12.30; O86 12.63 0.93 12.30; In97 9.19 -3.28 13.04; In101 12.58 -2.97 13.09; In102 14.34 0.03 13.16; In105 10.62 -6.47 13.39; In111 10.79 0.21 13.48; O113 11.06 -4.32 13.92; F121 14.37 1.93 14.31; F122 11.74 -3.42 15.98; F123 15.99 -0.99 14.30; B127 10.89 -4.23 15.34; Cl128 12.70 -0.83 14.94; Cl129 10.76 -5.91 16.10; Cl130 9.03 -3.38 15.57"}, "notes_on_the_results": {"doubts": ["The path's start lies 1.79 eV above the adsorbed complex. No path up to it was converged, so a higher saddle may lie there.", "DFT also converged a saddle 1.07 eV lower, on a proposed path that it didn't follow. That may belong to only a part of the step or lead to a poorer product, or the barrier may be that much lower.", "In the adsorbed complex, from which the barrier counts, the gas is bonded to In104, In107, In108 and O117 and not to the reacting site. In r²SCAN+rVV10 1.79 eV of that value is its move from there to the path's start."]}, "run_times": ["search for a molecule's low forms with the learned potential OrbMol-v2, 2 runs (4 atoms): 10 to 11 s each on 8 vCPUs (AMD EPYC).", "search for the step's paths with the learned potential PET-MAD and D3(BJ) (130 atoms): 6,819 s on 16 vCPUs (AMD EPYC).", "r²SCAN+rVV10 relaxation, with the learned potential PET-MAD choosing the steps, 12 runs (126 to 130 atoms): 103 to 283 s each on 16 vCPUs (AMD EPYC, AMD EPYC 9755, Intel Xeon, Intel Xeon 6975P-C).", "r²SCAN+rVV10 single point, with a search for lower electronic states, 19 runs (126 to 130 atoms): 194 to 494 s each on 16 vCPUs (AMD EPYC, AMD EPYC 9755, Intel Xeon).", "r²SCAN+rVV10 relaxation of a molecule in the DFT code, with the learned potential PET-MAD choosing the steps, 3 runs (4 atoms): 17 to 27 s each on 8 vCPUs (AMD EPYC).", "r²SCAN+rVV10 single point of a molecule in the DFT code, with a search for lower electronic states, 5 runs (4 atoms): 17 to 38 s each on 8 vCPUs (AMD EPYC).", "r²SCAN+rVV10 search for saddles and their ends in the DFT code, with the learned potential PET-MAD choosing the steps, 2 runs (130 atoms): 1,053 to 3,131 s each on 16 vCPUs (AMD EPYC).", "rev-vdW-DF2 single point of a molecule in the DFT code, with a search for lower electronic states, 4 runs (4 atoms): 12 to 36 s each on 8 vCPUs (AMD EPYC).", "RPBE single point of a molecule in the DFT code, with a search for lower electronic states, 4 runs (4 atoms): 7 to 18 s each on 8 vCPUs (AMD EPYC).", "HSE06-D3(BJ) single point of a molecule in the DFT code, with a search for lower electronic states, 4 runs (4 atoms): 13 to 36 s each on 8 vCPUs (AMD EPYC).", "ωB97M-V single point of a molecule in the DFT code, with a search for lower electronic states, 4 runs (4 atoms): 33 to 93 s each on 8 vCPUs (AMD EPYC).", "rev-vdW-DF2 single point, with a search for lower electronic states, 5 runs (126 to 130 atoms): 131 to 325 s each on 16 vCPUs (AMD EPYC, Intel Xeon 6975P-C).", "RPBE single point, with a search for lower electronic states, 5 runs (126 to 130 atoms): 143 to 253 s each on 16 vCPUs (AMD EPYC, Intel Xeon 6975P-C).", "HSE06-D3(BJ) single point, with a search for lower electronic states, 2 runs (126 atoms): 31 to 32 s each on one H200.", "ωB97M-V single point, with a search for lower electronic states, 3 runs (126 atoms): 95 to 102 s each on one H200.", "rev-vdW-DF2 single points on 6 structures in the DFT code, with a search for lower electronic states (130 atoms): 2,628 s on 16 vCPUs (Intel Xeon).", "RPBE single points on 6 structures in the DFT code, with a search for lower electronic states (130 atoms): 2,015 s on 16 vCPUs (Intel Xeon).", "HSE06-D3(BJ) single points on 6 structures in the DFT code, with a search for lower electronic states (130 atoms): 6,348 s on 32 vCPUs (Intel Xeon).", "ωB97M-V single points on 6 structures in the DFT code, with a search for lower electronic states (130 atoms): 35,160 s on 32 vCPUs (Intel Xeon).", "r²SCAN+rVV10 force constants by finite differences in the DFT code, 8 runs (126 to 130 atoms): 1,543 to 4,472 s each on 16 vCPUs (AMD EPYC, AMD EPYC 9755, Intel Xeon).", "r²SCAN+rVV10 force constants by finite differences in the DFT code, 2 runs (4 atoms): 57 to 90 s each on 8 vCPUs (AMD EPYC).", "search for bound states with the learned potential PET-MAD and D3(BJ), 2 runs (130 atoms): 246 to 315 s each on 16 vCPUs (AMD EPYC, Intel Xeon).", "HSE06-D3(BJ) single point, with a search for lower electronic states, 3 runs (126 to 130 atoms): 37 to 47 s each on one H100.", "ωB97M-V single point, with a search for lower electronic states, 2 runs (130 atoms): 118 to 125 s each on one H100.", "search for low forms with the learned potential PET-MAD and D3(BJ) (126 atoms): 1,019 s on 16 vCPUs (AMD EPYC).", "r²SCAN+rVV10 relaxation of a molecule in the DFT code, with the learned potential OrbMol-v2 choosing the steps, 2 runs (4 atoms): 14 to 22 s each on 16 vCPUs (AMD EPYC)."]}